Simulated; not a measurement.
{"film": "CoAl", "face": "CoAl(110)", "precursor": "Co(Me-amd)2", "co_reactants": ["Al(CH3)2Cl", "H2"], "abbreviations": {"HMe-amd": "N,N'-dimethylacetamidine, C4H10N2", "Me-amd": "N,N'-dimethylacetamidinate, C4H9N2"}, "about": "A calculated cycle of thermal atomic layer deposition (ALD), in growth on one face of the film itself, so it says nothing of nucleation on another material. Its values are calculated, and use a measurement only where they say so. The precursor and the process may never have been tried, and volatility wasn't calculated. * marks an adsorbed species, (g) a gas and (s) a solid. Formulas show which atoms are joined, and no multiple bonds.", "caveat": "In rev-vdW-DF2's tests of this slab with Cl, CO and an adatom, a finer k-mesh than the energies' moved an energy of adsorption by up to 0.02 eV (0.8%), a wider cell (where the site was the same) by 0.006 eV (0.3%), and more held layers by 0.04 eV (1.9%), where the percentages are of those energies' mean size. The clean slab has no moment in rev-vdW-DF2, but r²SCAN+rVV10 has a magnetic state that is 41 meV an atom lower, which isn't used.", "series": ["Thermal ALD on CoAl(110) with Al(CH3)2Cl and then H2, in which the metal's precursor changes", "Thermal ALD on CoAl(110) from Co(Me-amd)2, in which the co-reactant changes", "Thermal ALD from Co(Me-amd)2 and Al(CH3)2Cl and then H2, in which the film or its face changes"], "conditions": "Co(Me-amd)2 at 10 Pa for 2 s, then Al(CH3)2Cl at 100 Pa for 10 s, then H2 at 100 Pa for 10 s, each followed by 5 s in vacuum. Single Al(CH3)2Cl units are in equilibrium with larger molecules, which are taken to land as such units with no barrier.", "method": {"slab": "The slab was cut from the crystal at rev-vdW-DF2's lattice (a = 2.839 Å), and is 6.2 Å thick, with its lowest 50% of atoms held and Al and Co outermost. It's the face that NiAl and RhAl have lowest in rev-vdW-DF2, and its surface energy is 5% above that of CoAl's own lowest, (210), at the middle of the film's range of chemical potentials.", "dft": "Plane-wave PAW DFT in our DFT code. Each adsorbed fragment and each step was calculated alone on a slab about 11 to 14 Å wide. Learned potentials proposed poses and paths, and rev-vdW-DF2 gave the structures and the adsorbates' harmonic vibrations. r²SCAN+rVV10, optB88-vdW and RPBE are single points on those. optB88-vdW is close kin to rev-vdW-DF2, so their agreement shows little. RPBE has no dispersion, and can leave a molecule unbound on those structures, which acts as a false barrier to its landing, so its kinetics means little for bulky precursors. r²SCAN+rVV10 would make this slab a magnet, so for states with a moment it ran without spin, and rev-vdW-DF2's change with spin was added. ", "network": "The steps were listed by rule: the loss of each ligand, the scissions of small fragments, chosen transfers of H and of ligands, and the ways to volatile products. A step outside that list may be faster. A metal complex or silane that any of our cycles doses is taken only in the pose in which it lands, even where a step makes it on the face. Some have a form that is lower by 0.2 to about 2 eV, so such a step can be far too slow. A larger ligand breaks down only by the one or two routes that a rough search with the learned potential PET-MAD found easiest, and takes H in one order. That choice matters: for one Ru precursor, adding other cycles' carbon fragments cut the growth 7 to 600 times, and the precursor's own deposition thousands of times. The co-reactant by itself runs on all this cycle's steps, which depend on the precursor's ligands, so its own deposit, and whether growth counts as self-limited, can differ greatly between cycles on one face.", "rates": "Harmonic transition-state theory, on the adsorbates' own modes less a saddle's lowest, with those under 50 cm⁻¹ raised to that, and ideal gases with their full entropy. There's no tunnelling, and equivalent paths count once. Diffusion and a molecule's landing in its adsorbed state are assumed to have no barrier. An atom joins or leaves a solid, with no barrier, as a bare adatom. On a flat face a lone one usually lies well above the solid, so the last ligand may leave more easily at a real step or island. A metal atom can also do so with one of the face's O, as at a kink, and in a further run with one halogen. Either can give etching, which may or may not be real. Where DFT's layers of a compound film's own elements, or of Al or Zn, gather into islands, atoms also pass straight between those and the solids, which can speed etching as well as growth, though a step's values are a lone adatom's. Other atoms first have to leave theirs.", "simulation": "Our own mean-field rate equations, with 15 sites a nm² and nothing fitted to measurements, ran from the clean face for up to 100 cycles. Residues can go on building up for thousands, so even a growth that isn't marked as still changing may later fall, or stop. By-products never return, one with a metal, Si or B but no C or H leaves no faster than its vapour pressure in that functional allows (where it isn't also a reactant, and the calculated solids and 100 Pa of O2 can make it up; RPBE's is often many powers of ten above the others', and can give false etching), and the face keeps its structure. In a cycle, residues stay on top and block the face, and a solid that their chemical potentials favour is only noted. The precursor was also run by itself, on the steps that all its cycles on this face share, and once more with its metal's carbides, nitrides, oxides and phosphides free to grow and one atomic layer of the film within reach. Any carbon of its own can also become graphite, with no barrier, in a third such run, and in no other. In those three its own O, and its N except on a nitride, are crowded as its other fragments are. No other solid has a surface of its own, so the model can miss the growth of an oxide that ends a real window. The cycles ended sooner only where they repeated exactly, or were very slow to integrate. Any others are marked as still changing if their deposit varied by over 5% plus 0.005 atoms a nm² in the last 30, unless they swing. A swing's mean can depend on the time steps. The metal and each calculated compound of the film's two elements can grow, with no barrier to nucleation or to mixing, though a bare metal atom reaches a compound only through its pure solid, and one atomic layer of the earlier film can react in each cycle, or in the whole of a reactant's run by itself. Many windows rest on that depth. Bare foreign adatoms that are under 1e-20 a site name no solid, unless the face also holds islands of them, or bare carbon chains.", "crowding": "A fragment's binding weakens as in DFT's layers of it, or of one with the same two or more atoms other than H, and steeply beyond the densest, which a small cell can make too sharp for a large ligand. Any other, and NH3, is raised by the layer's spreading pressure times its van der Waals footprint, and if it's volatile by at most its binding. Any attraction in DFT's layers is left out, unless single atoms gather into islands. A gas with a calculated vapour pressure counts as volatile above 1e-4 Pa, a sharp switch that can itself start or stop the growth. Only this cycle's own layers lend their curves, so another cycle on this face may crowd the same fragment differently. A molecule that may lie on top of the layer takes almost no room, so one that evaporates slowly can pile up past a layer. A metal complex's saddle is raised as its reactants are, and any other by the mean of its two sides. There are no hydrogen bonds between unlike species, so NH3 and H2O are hindered too much. In 5678 of our rev-vdW-DF2 calculations of a fragment or a saddle in a layer of another, made after this rule was chosen, the mean rise was 0.52 eV, and 0.80 eV by this rule, whose mean error was 0.50 eV (77% of the rises' mean size). 40% of those layers were of O, CO, Cl or F, and 75% on pure metals. A full layer can jam, since a step's products need their whole size in it, which can give a false lack of growth. Growth can be very sensitive to those sizes: making one residue 7% smaller cut one cycle's a hundredfold, and giving fragments that differ only in H their own sizes, in place of one, moved some onsets by over 200 K, in several functionals alike. The model also assumes that H crowds only H, that bare metal atoms crowd only each other, that a co-reactant's own O, N, halogen, Si, B, Al or Zn species crowd only each other (but for O beside a halide or oxide precursor), and that all the rest crowd each other. In DFT's layers those groups do crowd each other. The assumption stands in for a real layer's defects and for reactions on top of it, so the groups' amounts can add up to more than a real face holds. One further run has a single group. Where a layer was calculated in two cells, and its lone fragment binds more strongly in the wider one than in the narrower, that gain is left out, as is any smaller repulsion."}, "checks_against_measurements": ["This model missed our pass mark against published processes (70% of each outcome right, and temperatures within 50 K, better than guessing their median and 75% in order). So did an earlier version, whose cases guided its changes. It ran at its own doses, on flat faces, and is fitted to no case, but wasn't built blind to any. Growth counted, self-limited or not, at any temperature that the paper tried, unless one foreign solid stayed favoured. The figures are rev-vdW-DF2's. Its new cases are too few for a pass. Of 6 processes that grew the metal, it grew it in 3, but all of those are just old cases with one more dose. In 6 that grew an oxide or a nitride, it grew no metal, but nothing else either. For 7 precursors, its temperatures of decomposition were a mean 219 K from the published ones (42% of the absolute temperature; +162 K with its sign), or 120 K (23%; +40 K) if their carbon can become graphite, against 85 K for guessing their median. Many of the published ones are only upper bounds, and one is disputed. On the old cases, which are no test of the changes, it grew the metal in 19 of the 24 that did (RPBE in 4, and rev-vdW-DF2 in 2 if every adsorbate crowds every other), and wrongly in 3 of the 11 that didn't. It was off by 78 K (16%; +58 K) in 18 lowest reported temperatures of growth, against 47 K for guessing, and by 267 K (50%; +255 K) in 8 of decomposition, or 126 K (24%; +37 K) with graphite, against 86 K. Temperatures outside 50 to 650 °C count as those ends, and without graphite 9 of the 15 precursors didn't decompose below 650 °C. Most of the processes that grew the metal burn the ligands of Ru, Rh or Ir, and none confirms the model's growth from a chloride, or of a silicide or an aluminide.", "Against the tabulated enthalpies of 26 whole reactions of 12 precursors (halides, carbonyls and RuO₄), for each molecule of precursor, the mean absolute error was 1.57 eV (47% of the mean size) in rev-vdW-DF2, 1.59 (47%) in r²SCAN+rVV10, 1.94 (57%) in optB88-vdW and 1.76 (52%) in RPBE. Every one was too far uphill in every method, so the methods' spread doesn't show this error. VASP repeated three of them in all but RPBE, and was a further 0.05 to 0.36 eV uphill (2% to 13% of the error). In rev-vdW-DF2, 93 differences between them of over 0.3 eV (5.1 on average) were 15% off, and 95% had the right sign. So rev-vdW-DF2 missed our pass mark (0.5 eV and 15%). For 3 that burn two precursors' ligands, the mean absolute error was 5.53 eV (8.9% of the mean size) in rev-vdW-DF2, 4.46 (7.1%) in r²SCAN+rVV10, 5.67 (9.1%) in optB88-vdW and 4.88 (7.8%) in RPBE. So rev-vdW-DF2 missed our pass mark (the same).", "Against 15 barriers of small molecules on Ru, Rh, Ir and NiAl, derived from measurements (three are those of functionals that match molecular beams, one of them RPBE), the mean absolute error was 0.41 eV (46% of the mean size) in rev-vdW-DF2, 0.50 (55%) in r²SCAN+rVV10, 0.35 (39%) in optB88-vdW and 0.16 (18%) in RPBE. On average rev-vdW-DF2 put the 7 from the gas 0.56 eV (77%) too low, the 5 splittings on the surface 0.29 eV (31%) too low and the 3 recombinations 0.28 eV (22%) too high. In rev-vdW-DF2, 29 differences between them of over 0.2 eV (0.87 on average) were 58% off, and 86% had the right sign. So rev-vdW-DF2 missed our pass mark (0.2 eV and 25%, with differences under 50% off and 85% right in sign). RPBE met it. Trends between faces are barely tested. No measured case had a halogen, a precursor or a large ligand, or was on Mo or a silicide.", "Against 9 binding energies of H, O and small molecules on Ru, Rh and Ir, derived from measurements, the mean absolute error was 0.33 eV (29% of the mean size) in rev-vdW-DF2, 0.49 (43%) in r²SCAN+rVV10, 0.33 (29%) in optB88-vdW and 0.29 (25%) in RPBE. In rev-vdW-DF2, all of them were too strong. RPBE's error is mostly that of NH₃ and two alkanes, which it binds too weakly or not at all. In rev-vdW-DF2, 7 differences between them of over 0.2 eV (0.61 on average) were 25% off, and 100% had the right sign. So rev-vdW-DF2 missed our pass mark (0.2 eV and 25%, with differences under 50% off and 85% right in sign). Trends between faces are barely tested. No measured case had a halogen, a precursor or a large ligand, or was on Mo or a compound."], "this_network": {"fragments": 81, "steps": {"with a saddle": 116, "with no saddle on their lowest proposed path": 6, "with an estimated top": 3, "dropped, since a fragment of theirs falls apart by itself": 1}, "layers": 17}, "how_steps_are_given": "Each functional's list is the reaction energy and the barrier (electronic, in eV), and log10 of the rate constant per second at 200, 300 and 400 °C. All are for the bare face, and count from reactants that lie apart, so crowding changes them. A rate is the constant times each reactant's coverage, and a landing's is for one site at its dose's pressure. The bonds and the prefactor are rev-vdW-DF2's, and the prefactor goes with the electronic barrier at 300 °C. The lists of fastest steps rank only scissions, chosen transfers and desorption, and not additions or most other reverse steps, which may be faster.", "cycle": {"simulation": "rev-vdW-DF2's at 375 °C", "outcome": "self-limited growth", "its last cycle's balance for each Co atom, to two figures, without traces but with side reactions, which an endless supply of gas can make huge": "Co(Me-amd)2(g) + 2.1 Al(CH3)2Cl(g) → 0.99 CoAl(s) + 0.51 AlCl3(g) + 0.57 AlCl(g) + 2 CH3CN(g) + 0.33 C2H4(g) + 2 C2H2(g) + 2 HCN(g) + 5.6 H2(g) + 1.5 CH4(g)", "route": "One closed route along that cycle's net flows, for one unit of CoAl. Others run beside it, so its net reaction needn't be the balance. On balance this route takes up no H2.", "net": {"reaction": "Co(Me-amd)2(g) + 3/2 Al(CH3)2Cl(g) → CoAl(s) + 1/2 AlCl3(g) + 2 CH3CN(g) + 5/2 C2H2(g) + 2 HCN(g) + 7 H2(g)", "electronic energy, and free energy at 200, 300 and 400 °C with each gas at 1 bar, in eV": {"rev-vdW-DF2": [10.92, 2.1, 0.63, -0.85], "r²SCAN+rVV10": [12.3, 3.48, 2.02, 0.54], "optB88-vdW": [10.74, 1.92, 0.46], "RPBE": [9.53, 0.72, -0.75, -2.23]}, "by_other_methods": {"about": "Enthalpy at 298 K, partly from measurement. The gases and the solid's free atoms are in each method, in Gaussians, with rev-vdW-DF2's vibrations. The atoms condense by their elements' measured enthalpies of sublimation (CRC Handbook, 2000), and a compound forms from its elements in rev-vdW-DF2. It has no spin–orbit coupling, whose lowering of a heavy atom would put deposition further downhill. No rate or simulation uses it. Against the tabulated enthalpies of 12 reductions of gaseous halides and oxides by H₂, the mean absolute error was 0.46 eV (20% of the mean size) in ωB97M-V, 0.55 (23%) in ωB97M(2) and 0.35 (15%) in CCSD(T). So ωB97M-V missed our pass mark (0.5 eV and 15%). On the 26 reactions by which the slabs' methods were checked, the mean absolute error was 0.72 eV (21% of the mean size) in ωB97M-V, 0.85 (25%) in ωB97M(2) and 0.32 (9.4%) in CCSD(T). On the 3 that burn ligands, the mean absolute error was 1.68 eV (2.7% of the mean size) in ωB97M-V, 1.68 (2.7%) in ωB97M(2) and 0.32 (2.1%) in CCSD(T) (on the 1 that gave a value). No scored case had Rh or Ir. The double hybrid ωB97M(2) can break down on Ni and Co complexes: it gives 4.0 eV for Ni(CO)4 → Ni + 4 CO, over twice CCSD(T)'s 1.9. No scored case had Co.", "enthalpy_at_25_°C_eV": {"ωB97M-V": 9.15, "ωB97M(2)": 8.9}}}, "doses": [{"dose": "Co(Me-amd)2", "sum": "Co(Me-amd)2(g) + Al* → CoAl(s) + 2 CH3CN(g) + 2 HCN(g) + 5 H2(g) + C2*", "steps": [{"step": "Co(Me-amd)2(g) → Co(Me-amd)2*", "rev-vdW-DF2": [-3.69, 0.0, 3.7, 3.7, 3.7], "r²SCAN+rVV10": [-3.92, 0.0, 3.7, 3.7, 3.7], "optB88-vdW": [-3.6, 0.0, 3.7, 3.7, 3.7], "RPBE": [-0.7, 0.0, -0.9, -2.0, -2.7]}, {"step": "Co(Me-amd)2* → Co(Me-amd)* + Me-amd*", "note": "Its top is the highest of several saddles.", "rev-vdW-DF2": [-0.09, 0.42, 8.3, 9.1, 9.6], "r²SCAN+rVV10": [0.03, 0.54, 7.0, 8.0, 8.7], "optB88-vdW": [-0.13, 0.43, 8.2, 9.0, 9.5], "RPBE": [0.21, 10.6, 11.0, 11.2], "bonds_at_the_saddle": "Co–N 2.01 Å", "log10_prefactor": 12.8}, {"step": "Co(Me-amd)* → Co* + Me-amd*", "rev-vdW-DF2": [-0.27, 10.6, 11.0, 11.3], "r²SCAN+rVV10": [7.8, 8.7, 9.4], "optB88-vdW": [-0.23, 0.18, 11.0, 11.4, 11.6], "RPBE": [-0.38, 0.13, 11.5, 11.8, 12.0], "bonds_at_the_saddle": "Co–N 2.44 Å", "log10_prefactor": 12.9}, {"step": "Me-amd* → CH3NC(CH3)NCH2* + H*", "times": "2", "rev-vdW-DF2": [-0.44, 0.37, 9.0, 9.5, 9.8], "r²SCAN+rVV10": [-0.49, 0.33, 9.5, 9.9, 10.1], "optB88-vdW": [-0.35, 7.9, 8.6, 9.0], "RPBE": [0.06, 0.78, 4.7, 5.9, 6.8], "bonds_at_the_saddle": "C–H 1.47 Å", "log10_prefactor": 12.8}, {"step": "CH3NC(CH3)NCH2* → CH3NC(CH3)NCH* + H*", "times": "2", "rev-vdW-DF2": [-0.37, 0.24, 13.0, 13.1, 13.1], "r²SCAN+rVV10": [-0.44, 0.19, 13.0, 13.1, 13.1], "optB88-vdW": [-0.35, 12.6, 13.0, 13.1], "RPBE": [-0.67, 0.0, 13.0, 13.1, 13.1], "bonds_at_the_saddle": "C–H 1.55 Å", "log10_prefactor": 15.2}, {"step": "CH3NC(CH3)NCH* → CH2NC(CH3)NCH* + H*", "times": "2", "rev-vdW-DF2": [-0.18, 0.72, 5.8, 6.9, 7.7], "r²SCAN+rVV10": [-0.35, 0.6, 7.1, 8.0, 8.6], "optB88-vdW": [-0.03, 0.88, 4.2, 5.5, 6.5], "RPBE": [1.09, 1.9, 3.7, 4.9], "bonds_at_the_saddle": "C–H 1.52 Å", "log10_prefactor": 13.3}, {"step": "CH2NC(CH3)NCH* → CHNC(CH3)NCH* + H*", "times": "2", "rev-vdW-DF2": [-0.34, 11.4, 11.7, 12.0], "r²SCAN+rVV10": [-0.43, 12.2, 12.4, 12.5], "optB88-vdW": [0.41, 10.1, 10.6, 11.0], "RPBE": [-0.27, 0.36, 10.6, 11.1, 11.4], "bonds_at_the_saddle": "C–H 1.61 Å", "log10_prefactor": 14.2}, {"step": "CHNC(CH3)NCH* → CHNC(CH3)NC* + H*", "times": "2", "rev-vdW-DF2": [-0.46, 0.33, 10.8, 11.2, 11.5], "r²SCAN+rVV10": [-0.47, 0.39, 10.1, 10.6, 11.0], "optB88-vdW": [-0.45, 0.33, 10.8, 11.2, 11.5], "RPBE": [-0.74, 0.18, 12.3, 12.5, 12.6], "bonds_at_the_saddle": "C–H 1.50 Å", "log10_prefactor": 14.1}, {"step": "CHNC(CH3)NC* → CH3C(N)NC* + CH*", "times": "2", "rev-vdW-DF2": [-0.6, 0.96, 2.9, 4.6, 5.8], "r²SCAN+rVV10": [-0.65, 2.3, 4.1, 5.4], "optB88-vdW": [-0.59, 0.95, 3.1, 4.7, 5.9], "RPBE": [-0.55, 1.14, 1.0, 3.0, 4.4], "bonds_at_the_saddle": "N–C 1.95 Å", "log10_prefactor": 13.1}, {"step": "CH3C(N)NC* → CH3CN* + CN*", "times": "2", "rev-vdW-DF2": [-0.36, 0.85, 4.0, 5.6, 6.7], "r²SCAN+rVV10": [0.77, 4.9, 6.3, 7.3], "optB88-vdW": [-0.38, 0.78, 4.7, 6.2, 7.2], "RPBE": [-0.17, 1.03, 2.1, 4.0, 5.3], "bonds_at_the_saddle": "N–C 1.92 Å", "log10_prefactor": 13.0}, {"step": "CH3CN* → CH3CN(g)", "times": "2", "rev-vdW-DF2": [2.17, 2.17, -5.2, -1.4, 1.4], "r²SCAN+rVV10": [2.52, 2.52, -9.0, -4.4, -1.3], "optB88-vdW": [2.06, 2.06, -4.2, -0.5, 2.1], "RPBE": [1.17, 1.17, 5.4, 7.4, 8.8], "log10_prefactor": 17.7}, {"step": "CH* → C* + H*", "times": "2", "rev-vdW-DF2": [-0.14, 0.9, 4.3, 5.9, 6.9], "r²SCAN+rVV10": [-0.25, 0.85, 4.9, 6.3, 7.3], "optB88-vdW": [-0.1, 0.95, 3.8, 5.4, 6.6], "RPBE": [1.14, 1.8, 3.8, 5.2], "bonds_at_the_saddle": "C–H 1.53 Å", "log10_prefactor": 13.8}, {"step": "CN* + H* → HCN*", "times": "2", "rev-vdW-DF2": [0.03, 1.0, 2.5, 4.3, 5.7], "r²SCAN+rVV10": [0.03, 1.07, 1.7, 3.7, 5.1], "optB88-vdW": [0.02, 1.03, 2.2, 4.1, 5.4], "RPBE": [0.99, 2.5, 4.4, 5.7], "bonds_at_the_saddle": "C–H 1.41 Å", "log10_prefactor": 13.1}, {"step": "HCN* → HCN(g)", "times": "2", "rev-vdW-DF2": [2.29, 2.29, -6.8, -2.6, 0.3], "r²SCAN+rVV10": [2.67, 2.67, -10.8, -5.9, -2.5], "optB88-vdW": [2.17, 2.17, -5.5, -1.6, 1.2], "RPBE": [1.47, 1.47, 1.9, 4.6, 6.4], "log10_prefactor": 17.5}, {"step": "2 C* → C2*", "rev-vdW-DF2": [0.5, 1.68, -4.3, -1.2, 1.0], "r²SCAN+rVV10": [0.77, 1.94, -7.0, -3.5, -1.0], "optB88-vdW": [0.38, 1.67, -4.2, -1.1, 1.1], "RPBE": [0.2, 1.73, -4.9, -1.7, 0.6], "bonds_at_the_saddle": "C–C 2.00 Å", "log10_prefactor": 13.6}, {"step": "2 H* → H2*, with no saddle by assumption", "times": "5", "note": "Many starts of H2* fell apart as they relaxed on the learned potential PET-MAD, so the simulation lets it split and rejoin with no saddle, beside any path that has one. DFT didn't test that.", "reaction_energy_eV": {"rev-vdW-DF2": 1.43, "r²SCAN+rVV10": 1.67, "optB88-vdW": 1.3, "RPBE": 1.2}}, {"step": "H2* → H2(g)", "times": "5", "rev-vdW-DF2": [0.04, 0.04, 11.6, 11.5, 11.4], "r²SCAN+rVV10": [0.04, 0.04, 11.7, 11.6, 11.5], "optB88-vdW": [0.05, 0.05, 11.5, 11.4, 11.3], "RPBE": [0.0, 0.0, 12.1, 11.9, 11.8], "log10_prefactor": 11.9}, {"step": "Co* → Co(s)", "note": "r²SCAN+rVV10's energy is left out, since the adatom's borrowed change with spin wouldn't cancel against the solid's own. That functional's simulation still uses it.", "reaction_energy_eV": {"rev-vdW-DF2": -0.96, "optB88-vdW": -0.91, "RPBE": -0.7}}, {"step": "Co(s) + Al* → CoAl(s)", "reaction_energy_eV": {"rev-vdW-DF2": -0.65, "r²SCAN+rVV10": -0.53, "optB88-vdW": -0.62, "RPBE": -0.77}}]}, {"dose": "Al(CH3)2Cl", "sum": "3/2 Al(CH3)2Cl(g) + C2* → 1/2 AlCl3(g) + Al* + 5/2 C2H2(g) + 2 H2(g)", "steps": [{"step": "Al(CH3)2Cl(g) → Al(CH3)2Cl*", "times": "3/2", "rev-vdW-DF2": [-1.55, 0.0, 4.7, 4.9, 4.8], "r²SCAN+rVV10": [-1.72, 0.0, 4.0, 4.8, 4.8], "optB88-vdW": [-1.54, 0.0, 4.5, 4.9, 4.8], "RPBE": [-0.54, 0.0, 4.9, 4.9, 4.4]}, {"step": "Al(CH3)2Cl* → Al(CH3)Cl* + CH3*", "times": "3/2", "rev-vdW-DF2": [-0.6, 9.9, 10.2, 10.5], "r²SCAN+rVV10": [-0.85, 0.09, 11.2, 11.3, 11.4], "optB88-vdW": [-0.47, 0.26, 9.4, 9.8, 10.1], "RPBE": [-0.5, 0.33, 8.6, 9.2, 9.6], "bonds_at_the_saddle": "Al–C 2.27 Å", "log10_prefactor": 12.1}, {"step": "Al(CH3)Cl* → AlCl* + CH3*", "times": "3/2", "rev-vdW-DF2": [0.31, 8.3, 8.8, 9.2], "r²SCAN+rVV10": [-0.37, 0.29, 8.5, 9.0, 9.3], "optB88-vdW": [-0.17, 0.36, 7.7, 8.4, 8.8], "RPBE": [-0.16, 0.37, 7.6, 8.3, 8.7], "bonds_at_the_saddle": "Al–C 2.29 Å", "log10_prefactor": 11.5}, {"step": "AlCl* → Al* + Cl*", "rev-vdW-DF2": [0.5, 0.98, 2.1, 3.9, 5.1], "r²SCAN+rVV10": [0.5, 1.08, 0.9, 2.9, 4.3], "optB88-vdW": [0.57, 1.0, 1.8, 3.7, 5.0], "RPBE": [0.92, 1.28, -1.2, 1.2, 2.8], "bonds_at_the_saddle": "Al–Cl 2.60 Å", "log10_prefactor": 12.4}, {"step": "AlCl* + Cl* → AlCl2*", "times": "1/2", "rev-vdW-DF2": [0.33, 0.52, 7.3, 8.3, 9.0], "r²SCAN+rVV10": [0.38, 0.6, 6.4, 7.6, 8.3], "optB88-vdW": [0.27, 7.8, 8.7, 9.3], "RPBE": [0.45, 8.1, 8.9, 9.5], "bonds_at_the_saddle": "Al–Cl 2.54 Å", "log10_prefactor": 12.9}, {"step": "AlCl2* + Cl* → AlCl3*, with no saddle by assumption", "times": "1/2", "note": "Many starts of AlCl3* fell apart as they relaxed on the learned potential PET-MAD, so the simulation lets it split and rejoin with no saddle, beside any path that has one. DFT didn't test that.", "reaction_energy_eV": {"rev-vdW-DF2": 0.4, "r²SCAN+rVV10": 0.63, "optB88-vdW": 0.3, "RPBE": 0.29}}, {"step": "AlCl3* → AlCl3(g)", "times": "1/2", "rev-vdW-DF2": [1.95, 1.95, -3.9, -0.4, 2.0], "r²SCAN+rVV10": [2.07, 2.07, -5.1, -1.5, 1.1], "optB88-vdW": [1.96, 1.96, -4.0, -0.5, 1.9], "RPBE": [0.97, 0.97, 6.6, 8.2, 9.3], "log10_prefactor": 16.7}, {"step": "CH3* → CH2* + H*", "times": "3", "rev-vdW-DF2": [0.39, 9.9, 10.5, 10.9], "r²SCAN+rVV10": [-0.19, 0.43, 9.5, 10.2, 10.6], "optB88-vdW": [-0.01, 0.43, 9.4, 10.1, 10.6], "RPBE": [-0.02, 0.44, 9.4, 10.1, 10.5], "bonds_at_the_saddle": "C–H 1.72 Å", "log10_prefactor": 13.9}, {"step": "CH2* → CH* + H*", "times": "3", "rev-vdW-DF2": [-0.65, 0.05, 12.9, 12.9, 12.9], "r²SCAN+rVV10": [-0.65, 0.06, 12.8, 12.8, 12.9], "optB88-vdW": [-0.65, 0.06, 12.7, 12.8, 12.8], "RPBE": [-0.62, 0.06, 12.8, 12.8, 12.9], "bonds_at_the_saddle": "C–H 1.50 Å", "log10_prefactor": 13.3}, {"step": "CH* → C* + H*", "times": "3", "values": "as above"}, {"step": "2 C* → C2*", "times": "3/2", "values": "as above"}, {"step": "C2* + H* → CHC*", "times": "5/2", "rev-vdW-DF2": [2.3, 4.2, 5.5], "r²SCAN+rVV10": [-0.32, 2.3, 4.2, 5.5], "optB88-vdW": [-0.27, 1.06, 1.8, 3.8, 5.2], "RPBE": [-0.35, 0.99, 2.5, 4.4, 5.7], "bonds_at_the_saddle": "C–H 1.62 Å", "log10_prefactor": 13.1}, {"step": "CHC* + H* → C2H2*", "times": "5/2", "rev-vdW-DF2": [-0.25, 0.92, 3.8, 5.5, 6.8], "r²SCAN+rVV10": [-0.3, 0.96, 3.4, 5.2, 6.5], "optB88-vdW": [-0.25, 0.95, 3.4, 5.2, 6.5], "RPBE": [-0.32, 0.85, 4.5, 6.1, 7.3], "bonds_at_the_saddle": "C–H 1.58 Å", "log10_prefactor": 13.6}, {"step": "C2H2* → C2H2(g)", "times": "5/2", "rev-vdW-DF2": [3.06, 3.06, -15.0, -9.4, -5.5], "r²SCAN+rVV10": [3.48, 3.48, -19.4, -13.1, -8.6], "optB88-vdW": [2.9, 2.9, -13.3, -8.0, -4.3], "RPBE": [2.31, 2.31, -7.0, -2.8, 0.1], "log10_prefactor": 17.5}, {"step": "2 H* → H2*, with no saddle by assumption", "times": "2", "values": "as above"}, {"step": "H2* → H2(g)", "times": "2", "values": "as above"}]}]}, "competing_reactions": {"fastest_steps_of_each_reactant_and_ligand": {"Co(Me-amd)2*": [{"step": "Co(Me-amd)2* → Co(Me-amd)* + Me-amd*", "values": "as above"}, {"step": "Co(Me-amd)2* → Co(CH3NC(CH3)NCH2)(Me-amd)* + H*", "rev-vdW-DF2": [-0.3, 0.55, 8.0, 8.8, 9.3], "r²SCAN+rVV10": [0.59, 7.6, 8.5, 9.1], "optB88-vdW": [-0.21, 6.9, 7.9, 8.6], "RPBE": [-0.6, 0.64, 7.0, 8.0, 8.7], "bonds_at_the_saddle": "C–H 1.48 Å", "log10_prefactor": 13.7}, {"step": "Co(Me-amd)2* + H* → Co(Me-amd)* + HMe-amd*", "note": "Its top is the highest of several saddles.", "rev-vdW-DF2": [0.52, 2.0, -10.1, -6.2, -3.4], "r²SCAN+rVV10": [-13.1, -8.6, -5.5], "optB88-vdW": [0.49, 1.92, -9.3, -5.5, -2.9], "RPBE": [0.13, 1.56, -5.5, -2.3, -0.2], "bonds_at_the_saddle": "Co–N 3.47 Å, N–H 1.03 Å", "log10_prefactor": 11.4}, {"step": "Co(Me-amd)2* → Co(Me-amd)2(g)", "rev-vdW-DF2": [3.69, 3.69, -14.2, -7.5, -2.8], "r²SCAN+rVV10": [3.92, 3.92, -16.6, -9.5, -4.6], "optB88-vdW": [3.6, 3.6, -13.3, -6.7, -2.2], "RPBE": [0.7, 0.7, 13.0, 13.1, 13.1], "log10_prefactor": 24.9}], "Al(CH3)2Cl*": [{"step": "Al(CH3)2Cl* → Al(CH3)2* + Cl*", "note": "Its lowest proposed path had no saddle. Any further barrier is the height of a pose on that path over the lowest one.", "rev-vdW-DF2": [-0.2, 0.0, 13.0, 13.1, 13.1], "r²SCAN+rVV10": [-0.26, 0.0, 13.0, 13.1, 13.1], "optB88-vdW": [-0.14, 0.0, 13.0, 13.1, 13.1], "RPBE": [-0.19, 0.0, 13.0, 13.1, 13.1], "log10_prefactor": 13.1}, {"step": "Al(CH3)2Cl* → Al(CH3)Cl* + CH3*", "values": "as above"}, {"step": "Al(CH3)2Cl* → Al(CH3)2Cl(g)", "rev-vdW-DF2": [1.55, 1.55, 1.4, 4.2, 6.0], "r²SCAN+rVV10": [1.72, 1.72, -0.3, 2.7, 4.8], "optB88-vdW": [1.54, 1.54, 1.6, 4.3, 6.1], "RPBE": [0.54, 0.54, 12.2, 13.1, 13.1], "log10_prefactor": 17.8}], "H2*": [{"step": "H2* → H2(g)", "values": "as above"}, {"step": "H2* → 2 H*", "rev-vdW-DF2": [-1.43, 0.07, 10.5, 10.5, 10.6], "r²SCAN+rVV10": [-1.67, 0.01, 11.1, 11.1, 11.1], "optB88-vdW": [-1.3, 0.08, 10.3, 10.4, 10.5], "RPBE": [-1.2, 0.15, 9.6, 9.8, 10.0], "bonds_at_the_saddle": "H–H 0.76 Å", "log10_prefactor": 11.1}], "Me-amd*": [{"step": "Me-amd* → CH3NC(CH3)NCH2* + H*", "values": "as above"}], "CH3*": [{"step": "CH3* → CH2* + H*", "values": "as above"}, {"step": "CH3* → CH3(g)", "rev-vdW-DF2": [2.3, 2.3, -7.2, -3.0, -0.2], "r²SCAN+rVV10": [2.32, 2.32, -7.3, -3.2, -0.3], "optB88-vdW": [2.18, 2.18, -5.8, -1.9, 0.8], "RPBE": [1.69, 1.69, -0.7, 2.3, 4.4], "log10_prefactor": 17.2}]}, "the_precursor_alone": {"about": "One dose and purge of the precursor on the clean face at 400 °C, in rev-vdW-DF2's simulation.", "gases_given_off_less_taken_up_per_nm2": {"H2(g)": 22, "HCN(g)": 8.9, "CH3CN(g)": 8.9, "Co(Me-amd)2(g)": -4.7, "C2H2(g)": 0.012}, "left_on_each_nm2": {"C2*": 4.4, "Al(Me-amd)*": 0.44, "Co*": 0.3}, "one_of_its_routes": "Co(Me-amd)2(g) → Co(s) + 2 CH3CN(g) + 2 HCN(g) + 5 H2(g) + C2*", "steps": [{"step": "Co(Me-amd)2(g) → Co(Me-amd)2*", "values": "as above"}, {"step": "Co(Me-amd)2* → Co(Me-amd)* + Me-amd*", "values": "as above"}, {"step": "Co(Me-amd)* → Co(CH3NC(CH3)NCH2)* + H*", "rev-vdW-DF2": [-0.75, 0.31, 10.8, 11.2, 11.5], "r²SCAN+rVV10": [-0.9, 0.25, 11.5, 11.8, 12.0], "optB88-vdW": [-0.58, 0.39, 9.9, 10.5, 10.9], "RPBE": [0.39, 10.0, 10.5, 10.9], "bonds_at_the_saddle": "C–H 1.45 Å", "log10_prefactor": 13.9}, {"step": "Co(CH3NC(CH3)NCH2)* → Co* + CH3NC(CH3)NCH2*", "rev-vdW-DF2": [0.04, 0.72, 4.8, 6.1, 7.1], "r²SCAN+rVV10": [0.3, 1.5, 3.4, 4.8], "optB88-vdW": [0.0, 0.62, 5.8, 7.0, 7.9], "RPBE": [0.35, 0.91, 2.6, 4.4, 5.7], "bonds_at_the_saddle": "Co–N 2.98 Å", "log10_prefactor": 12.4}, {"step": "Me-amd* → CH3NC(CH3)NCH2* + H*", "values": "as above"}, {"step": "CH3NC(CH3)NCH2* → CH3NC(CH3)NCH* + H*", "times": "2", "values": "as above"}, {"step": "CH3NC(CH3)NCH* → CH2NC(CH3)NCH* + H*", "times": "2", "values": "as above"}, {"step": "CH2NC(CH3)NCH* → CHNC(CH3)NCH* + H*", "times": "2", "values": "as above"}, {"step": "CHNC(CH3)NCH* → CHNC(CH3)NC* + H*", "times": "2", "values": "as above"}, {"step": "CHNC(CH3)NC* → CH3C(N)NC* + CH*", "times": "2", "values": "as above"}, {"step": "CH3C(N)NC* → CH3CN* + CN*", "times": "2", "values": "as above"}, {"step": "CH3CN* → CH3CN(g)", "times": "2", "values": "as above"}, {"step": "CH* → C* + H*", "times": "2", "values": "as above"}, {"step": "CN* + H* → HCN*", "times": "2", "values": "as above"}, {"step": "HCN* → HCN(g)", "times": "2", "values": "as above"}, {"step": "2 C* → C2*", "values": "as above"}, {"step": "2 H* → H2*, with no saddle by assumption", "times": "5", "values": "as above"}, {"step": "H2* → H2(g)", "times": "5", "values": "as above"}, {"step": "Co* → Co(s)", "values": "as above"}]}, "by_thermodynamics": {"about": "Each reactant's most favourable overall reaction by itself or with the film, whatever its rate, among the calculated solids and this network's gases, by rev-vdW-DF2's free energy at 300 °C.", "Co(Me-amd)2": {"reaction": "4 CoAl(s) + Co(Me-amd)2(g) → 4 AlN(s) + 5 Co(s) + 7/2 C(s) + 9/2 CH4(g)", "electronic energy, and free energy at 200, 300 and 400 °C with each gas at 1 bar, in eV": {"rev-vdW-DF2": [-11.4, -13.21, -13.5, -13.78], "r²SCAN+rVV10": [-12.93, -14.73, -15.03, -15.31], "optB88-vdW": [-12.29, -14.09, -14.39, -14.67], "RPBE": [-9.75, -11.55, -11.85, -12.13]}, "agreement": "The functionals agree on the sign at 300 °C, where they differ by up to 3.18 eV, or 23% of its mean size."}, "Al(CH3)2Cl": {"reaction": "Al(CH3)2Cl(g) → 1/6 Al4C3(s) + 1/3 AlCl3(s) + 3/2 CH4(g)", "electronic energy, and free energy at 200, 300 and 400 °C with each gas at 1 bar, in eV": {"rev-vdW-DF2": [-1.28, -1.12, -1.09, -1.06], "r²SCAN+rVV10": [-1.42, -1.27, -1.24, -1.2], "optB88-vdW": [-1.3, -1.15, -1.12, -1.08], "RPBE": [-0.7, -0.54, -0.51]}}, "H2": "none"}, "decomposition_in_the_gas": {"method": "Single points in Gaussian bases in our DFT code, on PBE0-D3(BJ) structures, for the single steps that a search with the learned potential OrbMol-v2 found likeliest. Saddles have transition-state theory's rates, and bonds that break without one a ceiling, from rejoining at every collision. The rates are for 10 Pa of the vapour in 100 Pa of N2, and are forward ones alone, so less is lost where the products rejoin. Surfaces, chains and routes of several steps aren't counted, and can be far faster. Against 5 measured rates of silanes' and aluminium alkyls' eliminations at high pressure, the rates were off by a mean factor of 18.1 in ωB97M-V, 19.8 in PBE0-D3(BJ) and 86.0 in r²SCAN-D4. As free-energy barriers, in ωB97M-V, 8 differences between them of over 0.2 eV (0.68 on average) were 29% off, and 100% had the right sign. So ωB97M-V missed our pass mark (tenfold, with differences under 50% off and 85% right in sign). No transition metal's rate was checked, nor the slowing at low pressure. These rates aren't in the simulation.", "Co(Me-amd)2": {"fastest_at_400_°C": "Co(Me-amd)2 → CoH(Me-amd) + CH3NC(CH3)NCH2", "log10 of a ceiling on the calculated channels' forward rate per second at 200, 300 and 400 °C": {"ωB97M-V": [-8.4, -3.3, 0.2], "PBE0-D3(BJ)": [-9.8, -4.4, -0.7], "r²SCAN-D4": [-8.3, -3.6, -0.1], "ωB97M(2)": [-9.2, -4.0, -0.3]}}, "Al(CH3)2Cl": {"fastest_at_400_°C": "Al(CH3)2Cl → Al(CH3)Cl + CH3", "doubts": ["Some of these results are doubtful; see the notes after them."], "log10 of a ceiling on the calculated channels' forward rate per second at 200, 300 and 400 °C": {"ωB97M-V": [-21.8, -14.8, -9.9], "PBE0-D3(BJ)": [-19.4, -12.7, -8.2], "r²SCAN-D4": [-18.0, -11.5, -7.2], "ωB97M(2)": [-21.3, -14.4, -9.6], "CCSD(T)": [-20.6, -13.8, -9.1]}, "notes_on_the_results": {"doubts": ["The splitting of Al2(CH3)4Cl2 isn't counted as decomposition. In ωB97M-V, 0.942% of the formula units in 10 Pa are single Al(CH3)2Cl at 100 °C, and 100% at 400 °C. The total lacks their reactions with each other, and the oligomers' own channels."]}}, "H2": {"fastest_at_400_°C": "H2 → 2 H", "log10 of a ceiling on the calculated channels' forward rate per second at 200, 300 and 400 °C": {"ωB97M-V": [-39.8, -31.6, -25.8], "PBE0-D3(BJ)": [-38.0, -30.1, -24.5], "r²SCAN-D4": [-39.4, -31.3, -25.6], "ωB97M(2)": [-39.8, -31.6, -25.8], "CCSD(T)": [-40.2, -31.9, -26.1]}}}}, "simulated_growth": {"about": "Simulated every 25 °C. Growth is the metal's atoms a nm² in the last cycle, and counts from 0.15. It's unlimited, as in chemical vapour deposition, if it's over 30 or if a dose of the precursor by itself still deposits over a quarter as much after 200 to 1,900 s of it, on the shared steps, which lack any traps or routes that this cycle's add. That deposit may then still be changing, by tenfold or more. What one reactant deposits otherwise is named at about that share, and etching is a net loss of the metal. Such rates assume an endless supply of gas. Self-limited growth needn't be saturated, since the cycle may clear the residues that stop a reactant by itself. A window is where growth is self-limited, the metal's share of the deposit is within 9 at.% of the film's, the precursor doesn't go on depositing with its residues, and no foreign solid is named. One is named only if it's favoured at the end of every dose (in unlimited growth, of the precursor's), among the elements and the incomplete set of compounds, nearly all binary, that were calculated. The face also has to hold over one atom a nm² of each of its foreign elements, even if only in whole ligands, so a solid may be favoured within a window too. Of several, the one that gains most for each of its atoms is named, though another may be more stable. Where the cycles swing, and no solid passes that test in all of them, one that passes it in over half of them is named. All four functionals put every checked deposition from a halide, a carbonyl or RuO4 too far uphill, by about half of its enthalpy's mean size, so a lack of growth, or etching, may be false even where they agree.", "doubt": "The precursor's carbon has no sink in the model's main runs, so any that stays shuts the face, and limits the growth by assumption. A lack of deposition by the precursor alone, or a window's upper end, is therefore no sign that it's stable. In the other limit, if its carbon can also become graphite with no barrier, which may be too easy, the precursor alone first goes on depositing at 150 °C in rev-vdW-DF2. Only bare C atoms and chains become graphite, so any other fragments can jam the face, and delay that by over 100 K. Each functional takes free Co(Me-amd)2 at its own lowest spin, with 1 unpaired electron in rev-vdW-DF2, but 3 in r²SCAN+rVV10. On the face they all began from rev-vdW-DF2's spin, so one that favours another may bind it too weakly, by up to several tenths of an eV. At 75 to 125 °C in optB88-vdW the cycles don't settle, but swing, and their mean is given. Such swings need the model's uniform layer, and may not be real.", "rev-vdW-DF2": {"outcomes": {"50 to 100 °C": "no growth of CoAl, with solid AlN favoured", "125 to 150 °C": "self-limited growth, with solid AlN favoured", "175 to 200 °C": "no growth of CoAl", "225 °C": "no growth of CoAl, with solid C favoured", "250 to 300 °C": "self-limited growth, with solid C favoured", "325 to 575 °C": "self-limited growth", "600 °C": "self-limited growth, off the film's composition", "625 to 650 °C": "self-limited growth, off the film's composition; a dose converts or removes nearly all of the main solid within reach, so the amounts may depend on that assumed depth"}, "°C": [100, 150, 200, 250, 300, 350, 400], "Co in a cycle": [0.036, 1.0, 0.06, 0.41, 3.4, 4.5, 4.5], "Al in a cycle": [0.036, 1.0, 0.06, 0.41, 3.4, 4.5, 4.5], "Co from the precursor alone, with no sink for its carbon": [0, 0.0088, 0, 0, 0, 0, 0], "Co from the precursor alone, if its residues can form solids, and its carbon graphite, with no barrier": [0, 0.3, 5.3, 55, 220, 500, 1000], "still_changing_in_the_last_cycle": "75 °C", "where_the_layer_swings_from_cycle_to_cycle_so_that_the_last_ones'_mean_is_given": "150 °C", "C left in broken ligands by its first dose": [12, 12, 7.0, 8.9, 8.9, 8.9, 8.9], "at_100_°C_where_the_cycles_give_no_growth": {"left_on_each_nm2": {"H*": 8.4, "AlCl*": 6.6, "CH3C(N)NC*": 4.6, "AlHCl*": 1.4}, "most_limiting_step": "None was confirmed. Making HCN* → HCN(g) ten times faster both ways raises the growth a few cycles later from 0.037 to 0.089, the most of 20 tried that pile up no residue, but that gain fades. Over the last 20 of 200 more cycles the mean growth is 0.082 with that haste, and 0.076 without. No other step was followed so long."}}, "r²SCAN+rVV10": {"°C": [100, 150, 200, 250, 300, 350, 400], "Co in a cycle": [0, 0.042, 0.51, 3.1, 4.0], "Al in a cycle": [0.018, 0.042, 0.51, 3.1, 4.1], "Co from the precursor alone, with no sink for its carbon": [0, 0, 0.017, 0, 0, 0, 0], "Co from the precursor alone, if its residues can form solids, and its carbon graphite, with no barrier": [0.0058, 0.0062, 6.3, 17], "still_changing_in_the_last_cycle": "125 to 150 °C", "C left in broken ligands by its first dose": [11, 11, 7.7, 6.6, 6.7, 7.5, 8.3], "at_150_°C_where_the_cycles_give_no_growth": {"most_limiting_step": "CH3C(N)NC* → CH3CN* + CN*, in the dose and purge of H2. Its barrier on the bare face is 0.77 eV. Made ten times faster both ways, it raises the growth a few cycles later from 0.084 to 0.14, the most of 32 tried that pile up no residue. Over the last 20 of 200 more cycles the mean growth is 0.14 with that haste, and 0.084 without."}}, "optB88-vdW": {"outcomes": {"50 to 75 °C": "no growth of CoAl, with solid AlN favoured", "100 °C": "self-limited growth, with solid AlN favoured", "125 °C": "no growth of CoAl, with solid C favoured", "150 to 175 °C": "no growth of CoAl", "200 to 275 °C": "self-limited growth, with solid C favoured", "300 to 650 °C": "self-limited growth"}, "°C": [100, 150, 200, 250, 300, 350, 400], "Co in a cycle": [0.24, 0.056, 0.17, 1.4, 4.4, 4.5, 4.5], "Al in a cycle": [0.24, 0.056, 0.17, 1.4, 4.4, 4.5, 4.5], "Co from the precursor alone, with no sink for its carbon": [0.0088, 0, 0, 0, 0, 0, 0], "Co from the precursor alone, if its residues can form solids, and its carbon graphite, with no barrier": [0.018, 0.79, 20, 140, 400, 840, 1600], "where_the_layer_swings_from_cycle_to_cycle_so_that_the_last_ones'_mean_is_given": "75 to 125 °C", "C left in broken ligands by its first dose": [12, 7.8, 8.7, 8.9, 8.9, 8.9, 8.9], "at_75_°C_where_the_cycles_give_no_growth": {"left_on_each_nm2": {"H*": 6.8, "CH3C(N)NC*": 3.9, "Al(CH3)*": 1.6, "Al(Me-amd)*": 1.6}}}, "RPBE": {"outcomes": {"50 to 100 °C": "no growth of CoAl, with solid AlN favoured", "125 °C": "no growth of CoAl, with solid C favoured", "150 to 650 °C": "no growth of CoAl"}, "°C": [100, 150, 200, 250, 300, 350, 400], "Co in a cycle": [0.031, 0.046, 0.015, 0.0052, 0, 0, 0], "Al in a cycle": [0, 0.046, 0.015, 0.0053, 0.0073, 0.0074, 0.018], "Co from the precursor alone, with no sink for its carbon": [0, 0, 0, 0, 0, 0, 0], "Co from the precursor alone, if its residues can form solids, and its carbon graphite, with no barrier": [0.0059, 0.0061, 0, 0, 0, 0, 0], "still_changing_in_the_last_cycle": "150 and 450 to 650 °C", "C left in broken ligands by its first dose": [1.9, 0.23, 0.06, 0.021, 0.009, 0, 0], "at_400_°C_where_the_cycles_give_no_growth": {"left_on_each_nm2": {"Al*": 13, "AlCl*": 4.0}, "most_limiting_step": "Co(Me-amd)2* → Co(Me-amd)* + Me-amd*, in the dose and purge of Co(Me-amd)2. Its barrier on the bare face is 0.21 eV. Made ten times faster both ways, it raises the growth a few cycles later from 0.00062 to 0.0056, the most of 46 tried that pile up no residue. Over the last 20 of 200 more cycles the mean growth is 0.0056 with that haste, and 0.00062 without."}}, "rev-vdW-DF2, if every adsorbate crowds every other": {"50 to 100 °C": "no growth of CoAl, with solid AlN favoured", "125 to 150 °C": "self-limited growth, off the film's composition, with solid AlN favoured", "175 °C": "self-limited growth, off the film's composition", "200 to 650 °C": "self-limited growth"}, "rev-vdW-DF2, if a metal atom can join or leave the film with one halogen, as at a kink": {"50 to 100 °C": "no growth of CoAl, with solid AlN favoured", "125 to 150 °C": "self-limited growth, with solid AlN favoured", "175 to 200 °C": "no growth of CoAl", "225 °C": "no growth of CoAl, with solid C favoured", "250 to 300 °C": "self-limited growth, with solid C favoured", "325 to 575 °C": "self-limited growth", "600 °C": "self-limited growth, off the film's composition", "625 to 650 °C": "self-limited growth, off the film's composition; a dose converts or removes nearly all of the main solid within reach, so the amounts may depend on that assumed depth"}}, "one_simulated_cycle": {"about": "Cycle 12 of rev-vdW-DF2's simulation at 375 °C, on each nm². Only the largest amounts are given.", "doses": [{"dose": "Co(Me-amd)2", "gases_given_off_less_taken_up": {"H2(g)": 22, "HCN(g)": 8.9, "CH3CN(g)": 8.9, "Co(Me-amd)2(g)": -4.5, "AlCl3(g)": 0.016, "C2H2(g)": 0.016, "C2H4(g)": 0.0095}, "left_after_its_purge": {"AlCl*": 7.7, "Al*": 7.3, "C2*": 4.4}, "change_in_solids": {"CoAl(s)": 4.5}}, {"dose": "Al(CH3)2Cl", "gases_given_off_less_taken_up": {"H2(g)": 19, "Al(CH3)2Cl(g)": -9.3, "C2H2(g)": 9.0, "AlCl(g)": 2.5, "AlCl3(g)": 2.2}, "left_after_its_purge": {"Al*": 12, "AlCl*": 7.8, "C2*": 4.8}, "change_in_solids": {"CoAl(s)": -0.07, "Co2Al5(s)": 0.03}}, {"dose": "H2", "gases_given_off_less_taken_up": {"H2(g)": -16, "CH4(g)": 6.6, "C2H4(g)": 1.5, "AlCl(g)": 0.058}, "left_after_its_purge": {"Al*": 12, "AlCl*": 7.8}, "change_in_solids": {}}]}, "simulated_window_up_to_400_°C": {"rev-vdW-DF2": "325 to 400 °C", "r²SCAN+rVV10": "300 to 400 °C", "optB88-vdW": "300 to 400 °C", "RPBE": "none", "agreement": "The functionals disagree on whether there is one.", "rev-vdW-DF2, if every adsorbate crowds every other": "200 to 400 °C", "rev-vdW-DF2, if a metal atom can join or leave the film with one halogen, as at a kink": "325 to 400 °C", "what the precursor's own deposition leaves of each window if its carbon can also become graphite with no barrier": {"rev-vdW-DF2": "none", "r²SCAN+rVV10": "none", "optB88-vdW": "none"}, "caveat": "Within rev-vdW-DF2's window, a long dose of the precursor by itself favours solid C. It might go on decomposing on that solid, which the model can't show, so a real window may end far lower.", "solids_within_a_cycle": "At 375 °C rev-vdW-DF2 favours solid C after Co(Me-amd)2, by 1.06 eV an atom; and C after Al(CH3)2Cl, by 1.17 eV an atom. The model keeps such atoms on top, for another dose to remove, so a real film may be less pure, or that solid.", "self-limited growth, without the window's other conditions": {"rev-vdW-DF2": "125 to 150 and 250 to 400 °C", "r²SCAN+rVV10": "175 to 200 and 300 to 400 °C", "optB88-vdW": "100 and 200 to 400 °C", "RPBE": "none"}}}